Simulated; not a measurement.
{"formula": "CaMoF5", "space_group": "C2/c", "property": "phonon spectrum", "method": {"name": "harmonic phonons by finite displacements in r²SCAN+U", "program": "The DFT code for the forces and phonopy 4.13 for the interpolation, with our own scripts for the force constants and sums", "known_error": "In our tests of r²SCAN on magnetic insulators, mostly with a U, the highest optical frequency at Γ, without any longitudinal shift, was typically 1% from the measured one and at worst 35% (17 crystals), and the entropy, which lacks the spins' part, up to 22% too low (4)."}, "notes": ["The force constants are from frozen waves at 6 distinct wavevectors, on a superlattice that is at least 11 Å across.", "The LO–TO splitting is from Born charges and ε∞ found by perturbation theory with PBEsol+U, on the crystal as relaxed in PBEsol+U, with a U of 4.38 eV on Mo, so the longitudinal modes and the highest frequency are less sure than the rest.", "The optical frequencies at Γ are without the shift of the longitudinal modes.", "The sums over the modes are given whether or not the crystal survives to each temperature, and leave out anharmonicity, thermal expansion and the spins' part.", "An instability between the calculated wavevectors could be missed, as could a weak one to a uniform strain.", "The Debye temperature is that of a Debye spectrum with the same mean frequency, and can lie far from the usual one, which rests on the sound waves.", "The dispersion's lines are in the reciprocal axes of the conventional cell, and run from Γ up to the wave that doubles the primitive cell. A point with * is interpolated, which is least sure for the lowest branches, and can make a real mode imaginary. At ζ = 0 the longitudinal modes have their shift for that direction.", "Wavevectors q are in the reciprocal axes of the conventional cell.", "The remaining notes are on the crystal's structure and ground state.", "The gap in r²SCAN+U may be too narrow, but a U on Mo or W can also open a gap in a crystal that is really a metal.", "r²SCAN+U can choose the wrong magnetic order, or give one to a crystal that really has none."], "caution": "Some of these results are doubtful; see the notes after them.", "structure": {"cell": {"a": 9.272, "b": 6.746, "c": 7.821, "beta": 114.61}, "sites": [["Ca", "4e", 0, 0.4625, 0.25], ["Mo", "4a", 0, 0, 0], ["F", "4e", 0, 0.1056, 0.25], ["F", "8f", 0.0108, 0.3035, 0.9684], ["F", "8f", 0.2399, 0.0263, 0.6253]], "relaxed_in": "r²SCAN+U (U = 2.7 eV on Mo)", "starting_structure": "a calculated one from the Alexandria database"}, "values": {"has_imaginary_modes": null, "highest_frequency_cm-1": 642, "optical_frequencies_at_gamma_cm-1": [42, 47, 70, 98, 109, 125, 131, 157, 158, 163, 166, 168, 173, 187, 193, 196, 201, 201, 208, 225, 226, 247, 249, 265, 266, 268, 305, 307, 395, 435, 441, 472, 477, 501, 508, 518, 538, 570, 602], "highest_longitudinal_frequency_at_gamma_cm-1": 642, "frequencies_at_zone_boundary_cm-1": {"q = (1/2, 1/2, 0)": [16, 68, 72, 76, 87, 103, 105, 108, 112, 130, 140, 145, 160, 166, 167, 176, 187, 188, 190, 194, 199, 208, 216, 231, 241, 249, 267, 285, 296, 308, 320, 387, 444, 464, 475, 481, 501, 509, 530, 584, 589, 597], "q = (1, 0, 0)": [46, 46, 46, 76, 77, 96, 98, 100, 124, 125, 151, 157, 161, 163, 166, 174, 181, 183, 184, 192, 193, 202, 214, 233, 245, 246, 266, 267, 277, 312, 354, 398, 436, 446, 473, 508, 511, 512, 518, 536, 585, 601], "q = (1/2, 1/2, 1/2)": [57, 77, 78, 84, 89, 97, 104, 106, 111, 122, 143, 145, 161, 167, 174, 177, 181, 186, 190, 201, 206, 211, 228, 229, 240, 249, 257, 258, 298, 306, 352, 352, 446, 454, 478, 487, 512, 513, 542, 560, 595, 600], "q = (0, 0, 1/2)": [59, 59, 66, 66, 77, 77, 96, 96, 115, 115, 151, 151, 165, 165, 174, 174, 189, 189, 194, 194, 211, 211, 228, 228, 249, 249, 271, 271, 285, 285, 360, 360, 441, 441, 474, 474, 512, 512, 554, 554, 603, 603], "q = (1, 0, 1/2)": [69, 69, 76, 76, 90, 90, 119, 119, 129, 129, 151, 151, 156, 156, 166, 166, 173, 173, 181, 181, 193, 193, 222, 222, 240, 240, 273, 273, 318, 318, 355, 355, 442, 442, 481, 481, 514, 514, 540, 540, 602, 602]}, "dispersion_cm-1": {"(ζ, 0, 0)": {"ζ = 0": [0, 0, 0, 42, 47, 70, 98, 109, 125, 131, 157, 158, 163, 166, 169, 173, 187, 193, 196, 201, 201, 208, 225, 238, 247, 249, 265, 266, 268, 307, 316, 395, 436, 441, 472, 477, 508, 518, 538, 570, 602, 642], "ζ = 1/2*": [29, 30, 38, 75, 78, 83, 93, 102, 122, 130, 139, 151, 161, 165, 175, 177, 183, 187, 187, 198, 202, 202, 220, 229, 239, 265, 267, 274, 287, 310, 314, 399, 436, 445, 473, 480, 508, 508, 535, 557, 600, 623], "ζ = 1": [46, 46, 46, 76, 77, 96, 98, 100, 124, 125, 151, 157, 161, 163, 166, 174, 181, 183, 184, 192, 193, 202, 214, 233, 245, 246, 266, 267, 277, 312, 354, 398, 436, 446, 473, 508, 511, 512, 518, 536, 585, 601]}, "(0, ζ, 0)": {"ζ = 0": [0, 0, 0, 42, 47, 70, 98, 109, 125, 131, 157, 158, 166, 168, 173, 175, 187, 193, 196, 201, 201, 223, 226, 229, 247, 249, 265, 266, 290, 305, 307, 397, 435, 472, 477, 501, 508, 518, 524, 567, 570, 602], "ζ = 1/2*": [44, 60, 67, 78, 79, 100, 102, 111, 114, 124, 139, 158, 163, 166, 174, 178, 184, 187, 188, 203, 206, 211, 218, 224, 232, 243, 248, 269, 294, 319, 336, 388, 443, 462, 475, 509, 512, 515, 521, 554, 584, 597], "ζ = 1": [46, 46, 46, 76, 77, 96, 98, 100, 124, 125, 151, 157, 161, 163, 166, 174, 181, 183, 184, 192, 193, 202, 214, 233, 245, 246, 266, 267, 277, 312, 354, 398, 436, 446, 473, 508, 511, 512, 518, 536, 585, 601]}, "(0, 0, ζ)": {"ζ = 0": [0, 0, 0, 42, 47, 70, 98, 109, 125, 148, 157, 158, 163, 166, 171, 174, 187, 193, 198, 201, 201, 208, 225, 229, 247, 249, 266, 268, 293, 307, 316, 395, 441, 441, 472, 477, 504, 518, 538, 570, 594, 602], "ζ = 1/4*": [32, 43, 51, 59, 64, 70, 90, 103, 118, 139, 146, 160, 164, 167, 169, 177, 181, 191, 199, 203, 209, 215, 215, 234, 241, 255, 265, 271, 283, 302, 332, 385, 441, 441, 473, 476, 506, 516, 542, 565, 598, 603], "ζ = 1/2": [59, 59, 66, 66, 77, 77, 96, 96, 115, 115, 151, 151, 165, 165, 174, 174, 189, 189, 194, 194, 211, 211, 228, 228, 249, 249, 271, 271, 285, 285, 360, 360, 441, 441, 474, 474, 512, 512, 554, 554, 603, 603]}}, "density_of_states": {"bin_width_cm-1": 40, "percent_of_modes": [1, 8, 12, 9, 19, 11, 8, 4, 3, 2, 1, 7, 7, 4, 4, 2]}, "mean_frequency_cm-1": 261, "mean_frequency_by_element_cm-1": {"Ca": 226, "Mo": 237, "F": 273}, "debye_temperature_of_the_mean_frequency_K": 501, "widest_gap_cm-1": 36, "branch_groups": [{"branches": 32, "range_cm-1": [0, 399], "kinetic_energy_percent": {"F": 66, "Ca": 18, "Mo": 15}}, {"branches": 10, "range_cm-1": [435, 642], "kinetic_energy_percent": {"F": 88, "Mo": 11}}], "zero_point_energy_meV_per_atom": 48.6, "vibrational_free_energy_meV_per_atom": {"50 K": 48, "100 K": 45, "200 K": 31, "298 K": 8, "600 K": -102, "1000 K": -305}, "vibrational_entropy_J_per_K_mol_atoms": {"50 K": 2.5, "100 K": 8.1, "200 K": 18.5, "298 K": 26.5, "600 K": 42.4, "1000 K": 54.8}, "isochoric_heat_capacity_J_per_K_mol_atoms": {"50 K": 5.0, "100 K": 11.5, "200 K": 18.4, "298 K": 21.3, "600 K": 23.9, "1000 K": 24.5}, "isochoric_specific_heat_at_298_K_J_per_g_K": 0.645, "mean_on_site_force_constant_N_per_m": {"Ca": 139, "Mo": 450, "F": 117}, "rms_displacement_along_one_axis_at_298_K_Å": null, "rms_displacement_along_one_axis_at_0_K_Å": null, "rms_displacement_by_axis_at_298_K_Å": null}, "ground_state": {"method": "r²SCAN+U", "program": "dft", "energy_above_hull_meV_per_atom": 32, "magnetic_order": "ferromagnetic", "kind_of_order_is_decided_in_this_method": false}, "notes_on_the_results": {"notes": ["The mode of 16 cm⁻¹ at q = (1/2, 1/2, 0) is within the calculation's noise of zero, and so might be imaginary.", "The zone's boundary is listed only where a wave doubles the cell. The softest mode there has 100% of its kinetic energy on F. F moves furthest.", "A mode at Γ or on the zone's boundary is too soft, beside the calculation's noise, to be sure of its frequency or that it's real, so the displacements are unsettled and may be far off, and the sums at 50 to 200 K are less sure than the rest.", "The forces are those of its calculated ferromagnetic order at 0 K.", "The remaining notes are on the crystal's structure and ground state.", "The magnetic order is undecided, since the lowest states are too close to rank with confidence.", "The gap depends on the order: in r²SCAN+U and on the same k-points, another state, with opposed spins and no net moment, has a gap that is 0.44 eV wider."]}, "run_times": {"this_property": ["r²SCAN+U single point (14 atoms, 4×4×4 k-mesh, spin-polarised): 32 s on 4 vCPUs (AMD EPYC).", "r²SCAN+U single point, 107 runs (spin-polarised): from 12 s (14 atoms, 4×4×4 k-mesh) to 35 s (28 atoms, 32 k-points) on 16 vCPUs, summing to 42 min.", "PBEsol+U single point (14 atoms, 48 k-points, spin-polarised): 12 s on 4 vCPUs (AMD EPYC).", "PBEsol+U single point (14 atoms, 192 k-points, spin-polarised): 13 s on 16 vCPUs (AMD EPYC).", "PBEsol+U relaxation (14 atoms, 48 k-points, spin-polarised, 4 steps): 10 s on 16 vCPUs (AMD EPYC).", "PBEsol+U single point with band energies, 2 runs (14 atoms, 192 k-points, spin-polarised): 13 s (bands at 30 k-points) and 19 s (bands at 106 k-points) on 16 vCPUs (AMD EPYC).", "PBEsol+U DFPT permittivity and Born charges with their ground state (14 atoms, 48 k-points, further k-points of its own for the field's response, spin-polarised): 32 s on 16 vCPUs (AMD EPYC).", "phonopy, phonon spectrum and thermal properties from given force constants (14 atoms): 4 s on 4 vCPUs (AMD EPYC).", "phonopy, phonon density of states from given force constants (14 atoms): 2 s on 4 vCPUs (AMD EPYC).", "phonopy, phonon dispersion from given force constants (14 atoms): 1 s on 4 vCPUs (AMD EPYC).", "Together these used 12 vCPU-hours."]}}